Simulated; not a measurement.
{"formula": "MnSb2H4F16", "space_group": "P-1", "property": "orbital make-up of the electronic states", "method": {"name": "r²SCAN+U+rVV10 (U = 1.7 eV on Mn), with Löwdin's projections of the states", "program": "our DFT code", "known_error": "In our tests on eleven compounds of Cr to Ni, VASP's U, which acts on other orbitals than our DFT code's, gave the d states 1 to 9 points more of the valence edge, in one made the lowest empty state another band's, and moved the d states' centre up by up to 0.4 eV and the anion's p down by up to 0.6 in the five where those were compared, while another choice of orbitals often changes a share by 10 to 60% of itself."}, "notes": ["Our DFT code projects the states on free atoms' orbitals, made orthogonal by Löwdin's method, and our own script averages over energy, so counts and shares are approximate.", "A shell's centre is the mean energy of the middle 80% of its filled states, over all its element's atoms, and its marks are the means around their 10% and 90% points. Its count includes its share of the bonds, so a formally empty shell has one too.", "What a shell has below the lowest energy that is counted, as in the 2s bands of N, O and F, is left out, so its count can be short.", "Energies are from the valence-band top, and states are counted down to −12 eV, or −17 for Sb 5s. A shell may have gaps between its marks, so its centre is a mean and needn't be a level. Weight in a distant band can pull a mark far out, and the centre too.", "The U lowers the filled states of the shell that it acts on and raises the empty ones, so these figures depend on its size.", "The shares of the highest filled and the lowest empty state are means over any states that are degenerate with them. Those within 0.3 eV can differ, since a flatter band nearby can outweigh that state.", "The rest of the states lies in shells that aren't named, such as most elements' outer s, or in no orbital, as between the atoms. Most metals' empty p shells aren't projected on, so their neighbours' counts and shares take in part of that weight.", "These states are calculated without spin–orbit coupling, which would split Sb 5p.", "The remaining notes are on the crystal's structure and ground state.", "In our tests on five chlorides and bromides, the gap in r²SCAN with a U was up to 1.5 eV too narrow. We have tested no fluoride, whose gap may be several eV too narrow.", "r²SCAN+U+rVV10 can choose the wrong magnetic order, or give one to a crystal that really has none."], "caution": "The crystal's structure or ground state is in some doubt; see the notes after the results.", "values": {"filled_shells": {"Mn 3d": {"electrons_per_atom": 5.1, "centre_eV": -1.45, "lower_mark_eV": -4.7, "upper_mark_eV": -0.1}, "Sb 5s": {"electrons_per_atom": 0.6, "centre_eV": -9.16, "lower_mark_eV": -9.3, "upper_mark_eV": -8.1}, "Sb 5p": {"electrons_per_atom": 0.8, "centre_eV": -5.81, "lower_mark_eV": -6.7, "upper_mark_eV": -3.9}, "H 1s": {"electrons_per_atom": 0.3, "centre_eV": -7.69, "lower_mark_eV": -8.4, "upper_mark_eV": -6.2}, "F 2p": {"electrons_per_atom": 5.6, "centre_eV": -3.9, "lower_mark_eV": -6.8, "upper_mark_eV": -2.6}}, "shares_within_0.3_eV_of_the_valence_band_top_percent": {"Mn 3d": 73, "F 2p": 24, "the rest": 2}, "shares_within_0.3_eV_of_the_conduction_band_bottom_percent": {"Sb 5s": 44, "F 2p": 29, "H 1s": 5, "Mn 3d": 1, "the rest": 20}, "shares_of_the_highest_filled_state_percent": {"Mn 3d": 72, "F 2p": 26, "the rest": 2}, "shares_of_the_lowest_empty_state_percent": {"Sb 5s": 41, "F 2p": 27, "H 1s": 7, "Mn 3d": 1, "the rest": 25}, "other_spins_edge_below_the_valence_band_top_eV": 2.35, "other_spins_edge_above_the_conduction_band_bottom_eV": 0.07, "top_and_bottom_have_opposite_spins": false}, "structure": {"cell": {"a": 5.049, "b": 5.874, "c": 9.14, "alpha": 89.61, "beta": 91.03, "gamma": 91.38}, "sites": [["Mn", "1a", 0, 0, 0], ["Sb", "2i", 0.4814, 0.7346, 0.7381], ["H", "2i", 0.061, 0.7416, 0.2426], ["H", "2i", 0.0243, 0.748, 0.4625], ["F", "2i", 0.087, 0.2511, 0.6229], ["F", "2i", 0.1416, 0.7524, 0.146], ["F", "2i", 0.1695, 0.7434, 0.6185], ["F", "2i", 0.2174, 0.2452, 0.1275], ["F", "2i", 0.3269, 0.9657, 0.8599], ["F", "2i", 0.321, 0.5196, 0.8614], ["F", "2i", 0.3556, 0.4887, 0.3704], ["F", "2i", 0.3594, 0.0305, 0.37]], "relaxed_in": "r²SCAN+U+rVV10 (U = 1.7 eV on Mn)", "starting_structure": "a guess, made by putting other elements into another crystal's structure, and relaxing or resizing it with learned potentials"}, "ground_state": {"method": "r²SCAN+U+rVV10", "program": "our DFT code", "energy_above_hull_meV_per_atom": 0, "magnetic_order": "ferromagnetic", "kind_of_order_is_decided_in_this_method": false}, "notes_on_the_results": {"notes": ["The remaining notes are on the crystal's structure and ground state.", "The magnetic order is undecided, since the lowest states are too close to rank with confidence.", "The gap depends on the order: in r²SCAN+U+rVV10 and on the same k-points, another state, with opposed spins and no net moment, has a gap that is 0.06 eV wider."]}, "run_times": {"this_property": ["Our DFT code, r²SCAN+U+rVV10 single point with density of states (23 atoms, 75 k-points, 660-point k-mesh for the density of states, spin-polarised): 2.7 min on 16 vCPUs (Intel Xeon)."]}}